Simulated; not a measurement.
{"formula": "Zr2TiAgN", "space_group": "P4/mmm", "property": "altermagnetism and spin splitting", "method": {"name": "r²SCAN", "program": "dft", "known_error": "Its classing of a given order agreed with a second analysis for all 137 antiferromagnets in our tests, so it is as sure as the calculated order and structure."}, "notes": ["The remaining notes are on the crystal's structure and ground state.", "r²SCAN can give a metal moments that are too large, or that the real one lacks, and can choose the wrong order."], "structure": {"cell": {"a": 4.5, "c": 4.102}, "sites": [["Zr", "2e", 0, 0.5, 0.5], ["Ti", "1a", 0, 0, 0], ["Ag", "1c", 0.5, 0.5, 0], ["N", "1b", 0, 0, 0.5]], "relaxed_in": "r²SCAN", "starting_structure": "a calculated one from the Alexandria database"}, "values": {"is_altermagnet": false, "largest_spin_moment_within_a_sphere_μB": 0.45}, "ground_state": {"method": "r²SCAN", "program": "dft", "energy_above_hull_meV_per_atom": 52, "magnetic_order": "antiferromagnetic"}, "notes_on_the_results": {"notes": ["In the calculated order, spins are parallel out to 4.10 Å, and opposed in half of the Ti–Ti pairs at 4.50 Å and in half at 6.09 Å. The real crystal's pattern can be another.", "It isn't an altermagnet, since a translation takes one spin's atoms to the other's, which makes the two spins' bands the same at every k-point. None of the orders that were searched is one."]}}